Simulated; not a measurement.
{"compound": "Fe(C11H19Si)2", "formula": "C22H38FeSi2", "g_per_mol": 414.6, "ligands_with_charges_guessed_from_their_bond_lengths": {"C11H19Si": "CC1(C)C=C[C-]([Si](C)(C)C)C=C1, bound by 5 C"}, "crystal": "The start is a measured structure (at 150 K, Chong et al., 2008, doi:10.1021/om700886k; COD 4070624). As it's used here, it's in P2_1/c and is made of molecules, with 8 C22H38FeSi2 in a primitive cell.", "method": "Plane-wave PAW DFT in VASP 6.6.1, at 520 eV, without spin–orbit coupling. rev-vdW-DF2 relaxed the crystal, with its cell and in its starting symmetry unless a mode at Γ proved clearly unstable, and the free molecule. r²SCAN-D4, r²SCAN+rVV10 and, in all but the dearest crystals, PBE0-D4 are single points on those structures. The compound is taken to stay this crystal and to evaporate whole: melting, other crystal forms, the loss of a ligand and decomposition weren't calculated, so a value doesn't show that it can be sublimed. Each molecule is in a cube that keeps it over 9 Å from its images, with a dipole correction. The crystal's k-mesh is 2×1×1 for its energies, in a primitive cell of 11.3×21.7×21.2 Å, and repeats over at least 10.5 Å for its relaxation. PBE0's exact exchange is cut off at 7 Å in both phases. No larger or smaller molecule was tried in the vapour. Its vibrations weren't calculated, so it has no vapour pressure, and the crystal's stability is untested.", "known_errors": ["In a check against measurements, rev-vdW-DF2 met our marks for enthalpies and temperatures, but missed our mark for changes between like compounds. They're mostly halides, carbonyls, cyclopentadienyls and β-diketonates, with no amide or alkoxide. Some vibrations, single points and gases' shapes were redone after its first scores.", "On 69 measured crystals the enthalpy's mean error was 13% in rev-vdW-DF2, 13% in r²SCAN-D4, 19% in r²SCAN+rVV10 and 11% in PBE0-D4, with biases of +8%, +3%, +17% and +3%. Part of that is the measurements', as two of one compound differ by 13% on average, in the 39 that have several. In rev-vdW-DF2 the change between 92 like pairs was off by 14 kJ/mol (81% of its mean size), with the right sign in 40 of the 53 changes of 10 kJ/mol or more.", "On 29, the kelvins at which a measured pressure is reached were off by 8%, 12%, 8% and 12%, in that order of methods, and the pressures by a mean 1.0, 1.6, 1.0 and 1.7 powers of ten. For the 16 metal-organics, hypothetical packings included, log10 of the calculated pressure over the measured one averaged +1.2, +1.9, +0.1 and +2.4, and 9 M(acac)3's entropies of sublimation were 12 to 20% too high, which r²SCAN+rVV10's high enthalpies offset.", "Hypothetical packings were off by 24% in 25 enthalpies and 15% in 6 temperatures, in rev-vdW-DF2. The worst temperature, ZrBr4's, was off by -44%.", "A second DFT program, our DFT code, repeated 44 early crystals' static energies on the same structures. It differed by a mean 1.5% in r²SCAN+rVV10, but was always lower in rev-vdW-DF2: by 4 to 7% for compounds with carbon, and by up to 18% for halides.", "In small crystals, 680 eV (six tested) or finer grids (five) moved the static energies by 0.6% at most. Another 3 Å on the least vacuum and the mesh's least repeat (eleven) moved them by up to 0.3%, or 2% in SbI3. A larger cell for the vibrations moved six crystals' entropies by up to 1.6%, and their lowest optical modes by up to 7%, but in 39 whose first cell had forces of over 0.04 eV/Å it moved the entropy by up to 6%, and in 17 of those a low mode by 10 to 58%. ", "For a random 30 early molecules of over 35 atoms, a longer search of the gas's shapes, from another seed, gained at most 0.6 kJ/mol (0.3% of the static energy). "], "spin": {"net_unpaired_electrons": "0", "about": "No other spin of the crystal's own molecule was calculated."}, "sublimation": [{"change": "Fe(C11H19Si)2, crystal → Fe(C11H19Si)2, gas", "static_energy_kJ_per_mol": {"rev-vdW-DF2": 127.1, "r²SCAN-D4": 109.0, "r²SCAN+rVV10": 127.8, "PBE0-D4": 106.6, "range": "21.2 kJ/mol, 18% of their mean size"}, "enthalpy_at_298_K_kJ_per_mol_guessed_as_2RT_less": {"rev-vdW-DF2": 122.1, "r²SCAN-D4": 104.0, "r²SCAN+rVV10": 122.9, "PBE0-D4": 101.6, "range": "21.3 kJ/mol, 19% of their mean size"}}], "parts_of_the_first_static_energy_kJ_per_mol": {"parting_the_rigid_molecules_in_rev-vdW-DF2": 131.4, "their_relaxing_in_the_gas_in_rev-vdW-DF2": -4.3, "the_D4_term_of_r²SCAN-D4": 84.9, "the_D4_term_of_PBE0-D4": 131.8}, "in_rev-vdW-DF2": {"mean_bonds_Å": {"measured": {"Fe–C": 2.091}, "relaxed_crystal": {"Fe–C": 2.073}, "gas": {"Fe–C": 2.072}}, "crystal": {"density_g_per_cm3": 1.217, "short_contacts_between_molecules_Å": {"C···H": 2.67, "H···H": 2.17, "C···C": 3.62}, "space_group": "P2_1/c", "hall_symbol": "-P 2ybc", "cell_Å_and_degrees": [21.151, 11.256, 21.695, 90.0, 118.8, 90.0], "fractional_sites": "Fe 0.8783 0.4327 0.8067; Fe 0.6221 0.9326 0.6936; Si 0.7649 0.4101 0.8882; Si 0.0049 0.1970 0.9041; Si 0.4946 0.6979 0.5960; Si 0.7351 0.9085 0.6117; C 0.8019 0.4127 0.6185; C 0.6903 0.3889 0.6305; C 0.9374 0.7277 0.8060; C 0.0565 0.6359 0.8852; C 0.7727 0.4067 0.6708; C 0.9751 0.6116 0.8409; C 0.7949 0.2678 0.9397; C 0.6647 0.4273 0.8497; C 0.8092 0.5424 0.9466; C 0.9516 0.0876 0.8316; C 0.9936 0.1660 0.9835; C 0.1029 0.1789 0.9284; C 0.8131 0.3127 0.7265; C 0.7940 0.5156 0.7180; C 0.9569 0.5133 0.7867; C 0.9407 0.5593 0.8822; C 0.8032 0.3038 0.7864; C 0.7825 0.5173 0.7768; C 0.9737 0.3942 0.8085; C 0.9575 0.4421 0.9092; C 0.7845 0.4082 0.8125; C 0.9772 0.3543 0.8732; C 0.5640 0.2281 0.6949; C 0.4447 0.1374 0.6154; C 0.6990 0.9126 0.8818; C 0.8103 0.8880 0.8694; C 0.5259 0.1123 0.6598; C 0.7280 0.9062 0.8294; C 0.3967 0.6812 0.5721; C 0.5477 0.5880 0.6682; C 0.5054 0.6664 0.5164; C 0.7039 0.7668 0.5597; C 0.8355 0.9231 0.6501; C 0.6917 0.0416 0.5537; C 0.5439 0.0139 0.7138; C 0.5601 0.0597 0.6184; C 0.7068 0.0151 0.7822; C 0.6872 0.8123 0.7737; C 0.5267 0.8950 0.6919; C 0.5429 0.9427 0.5912; C 0.7181 0.0164 0.7233; C 0.6969 0.8031 0.7137; C 0.5230 0.8551 0.6270; C 0.7157 0.9072 0.6875; H 0.7773 0.4869 0.5812; H 0.7892 0.3298 0.5877; H 0.8609 0.4245 0.6458; H 0.6683 0.3837 0.6672; H 0.6758 0.3065 0.5990; H 0.6639 0.4639 0.5941; H 0.8785 0.7168 0.7755; H 0.9571 0.7607 0.7704; H 0.9489 0.7966 0.8462; H 0.0660 0.7068 0.9238; H 0.0796 0.6654 0.8516; H 0.0855 0.5557 0.9137; H 0.7657 0.1906 0.9071; H 0.7841 0.2705 0.9846; H 0.8530 0.2525 0.9607; H 0.6477 0.4256 0.8903; H 0.6359 0.3556 0.8121; H 0.6463 0.5120 0.8209; H 0.7924 0.6253 0.9157; H 0.8686 0.5381 0.9736; H 0.7922 0.5490 0.9872; H 0.9527 0.1110 0.7828; H 0.8947 0.0818 0.8193; H 0.9753 0.9979 0.8470; H 0.9374 0.1429 0.9688; H 0.0094 0.2432 0.0191; H 0.0281 0.0910 0.0137; H 0.1109 0.1920 0.8822; H 0.1218 0.0887 0.9490; H 0.1376 0.2431 0.9690; H 0.8357 0.2362 0.7123; H 0.8017 0.6003 0.6975; H 0.9460 0.5371 0.7335; H 0.9166 0.6202 0.9045; H 0.8158 0.2214 0.8169; H 0.7805 0.6022 0.8004; H 0.9760 0.3282 0.7725; H 0.9490 0.4147 0.9531; H 0.5443 0.2611 0.7305; H 0.5528 0.2972 0.6549; H 0.6229 0.2167 0.7254; H 0.4216 0.1669 0.6490; H 0.4154 0.0576 0.5866; H 0.4354 0.2086 0.5771; H 0.6400 0.9249 0.8547; H 0.7240 0.9866 0.9192; H 0.7114 0.8296 0.9126; H 0.8248 0.8057 0.9011; H 0.8369 0.9631 0.9057; H 0.8321 0.8823 0.8326; H 0.3889 0.6950 0.6183; H 0.3773 0.5910 0.5517; H 0.3620 0.7454 0.5315; H 0.5237 0.4986 0.6526; H 0.5469 0.6111 0.7172; H 0.6045 0.5817 0.6804; H 0.5615 0.6436 0.5309; H 0.4892 0.7432 0.4805; H 0.4710 0.5910 0.4866; H 0.6455 0.7537 0.5381; H 0.7318 0.6889 0.5923; H 0.7153 0.7686 0.5152; H 0.8523 0.9221 0.6093; H 0.8635 0.8497 0.6867; H 0.8550 0.0066 0.6800; H 0.7091 0.1243 0.5848; H 0.6323 0.0383 0.5268; H 0.7086 0.0477 0.5130; H 0.5550 0.0376 0.7671; H 0.5844 0.1204 0.5961; H 0.6994 0.0999 0.8027; H 0.6644 0.7361 0.7879; H 0.5243 0.8289 0.7278; H 0.5512 0.9151 0.5471; H 0.7203 0.1013 0.6996; H 0.6839 0.7207 0.6831"}, "gas": {"Fe(C11H19Si)2": {"search": "The learned potential OrbMol-v2 relaxed 32 shaken starts, with any groups turned, and no other isomer tried. DFT relaxed the shape that it has in the crystal's start, and the potential's lowest. They ended within 0.3 kJ/mol.", "ligand_atoms_at_bonding_distance": "Fe has 10 C", "dipole_D": 0.6, "structure_Å": "Fe -0.040 0.009 0.595; Si 2.339 -1.637 -1.620; Si -2.101 1.583 -1.964; C -1.831 -1.927 3.033; C -0.508 -3.741 1.918; C 1.418 2.020 3.190; C 0.257 3.797 1.856; C -0.805 -2.230 1.939; C 0.545 2.289 1.961; C 1.618 -1.386 -3.338; C 3.089 -3.362 -1.510; C 3.690 -0.360 -1.316; C -1.159 1.282 -3.562; C -2.855 3.309 -2.005; C -3.483 0.313 -1.803; C -1.277 -1.683 0.603; C 0.444 -1.383 2.113; C -0.717 1.445 1.993; C 1.190 1.703 0.716; C -0.396 -1.666 -0.506; C 1.409 -1.343 1.088; C -1.538 1.372 0.852; C 0.463 1.651 -0.499; C 1.020 -1.537 -0.286; C -0.970 1.525 -0.464; H -1.438 -2.203 4.025; H -2.755 -2.504 2.863; H -2.093 -0.859 3.051; H 0.229 -3.981 1.137; H -1.429 -4.312 1.715; H -0.104 -4.073 2.890; H 0.897 2.325 4.113; H 2.357 2.593 3.127; H 1.672 0.953 3.274; H -0.271 4.158 2.756; H -0.369 4.012 0.978; H 1.198 4.364 1.759; H 1.295 -0.347 -3.497; H 0.755 -2.045 -3.525; H 2.381 -1.617 -4.099; H 3.895 -3.497 -2.249; H 2.327 -4.136 -1.696; H 3.512 -3.545 -0.509; H 4.140 -0.464 -0.316; H 3.307 0.668 -1.407; H 4.499 -0.483 -2.054; H -0.820 0.240 -3.647; H -0.278 1.938 -3.653; H -1.814 1.489 -4.424; H -2.074 4.079 -2.111; H -3.406 3.522 -1.075; H -3.557 3.421 -2.847; H -4.187 0.412 -2.645; H -4.061 0.446 -0.875; H -3.093 -0.717 -1.811; H -2.356 -1.619 0.417; H 0.737 -1.074 3.122; H -1.141 1.165 2.964; H 2.283 1.635 0.676; H -0.783 -1.621 -1.530; H 2.431 -1.016 1.310; H -2.580 1.049 0.946; H 0.982 1.576 -1.460"}}}, "run_times": ["r²SCAN single point on a molecule, to choose its spin, in VASP (63 atoms): 87 s on 16 vCPUs (Intel Xeon).", "rev-vdW-DF2 relaxation of a crystal and its cell in VASP, 2 runs (504 atoms): 8,439 to 11,026 s each on 32 vCPUs (AMD EPYC).", "single points on a crystal, up to r²SCAN+rVV10, in VASP (504 atoms): 4,224 s on 32 vCPUs (AMD EPYC).", "single points on a crystal, up to PBE0, in VASP (504 atoms): 35,661 s on 32 vCPUs (AMD EPYC).", "rev-vdW-DF2 single point on a molecule in its crystal's shape, in VASP, 2 runs (63 atoms): 283 to 284 s each on 16 vCPUs (AMD EPYC).", "a search of a molecule's shapes, with the learned potential OrbMol-v2 (63 atoms): 461 s on 8 vCPUs (AMD EPYC).", "rev-vdW-DF2 relaxation of a molecule in VASP, 2 runs (63 atoms): 1,162 to 1,579 s each on 16 vCPUs (AMD EPYC).", "single points on a molecule, up to r²SCAN+rVV10, in VASP (63 atoms): 924 s on 16 vCPUs (AMD EPYC).", "single points on a molecule, up to PBE0, in VASP (63 atoms): 652 s on 16 vCPUs (AMD EPYC)."]}